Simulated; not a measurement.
{"formula": "V3Ir5", "space_group": "Cmmm", "property": "Mössbauer parameters", "of": {"nucleus": "193Ir"}, "method": {"name": "r²SCAN", "program": "dft", "known_error": "These runs use the DFT code's usual PAW data, as the ground state did."}, "notes": ["The hyperfine field rests on the calculated magnetic order, leaves out its orbital and dipolar parts, which can be as large, and isn't given as a value. It has hardly been tested at this nucleus, and may be several times off.", "Spin–orbit coupling is left out, which can move the gradients at and beside Ir. In our tests it moved some heavy elements' by next to nothing, and Bi's in Bi₂Se₃ by over half.", "The gradients are those of the magnetic state, whose order, uneven filling of the orbitals or slight distortion can give a site a gradient or an asymmetry that the structure's symmetry forbids.", "Where the asymmetry is near 1, the signs and Vzz's axis say little.", "The remaining notes are on the crystal's structure and ground state.", "r²SCAN can give a metal moments that are too large, or that the real one lacks, and can choose the wrong order."], "caution": "Some of these results are doubtful; see the notes after them.", "structure": {"cell": {"a": 7.45, "b": 7.731, "c": 3.835}, "sites": [["V", "2a", 0, 0, 0], ["V", "4j", 0, 0.262, 0.5], ["Ir", "2b", 0.5, 0, 0], ["Ir", "4e", 0.25, 0.25, 0], ["Ir", "4h", 0.2405, 0, 0.5]], "relaxed_in": "r²SCAN", "starting_structure": "a calculated one from the Alexandria database"}, "values": {"sites": {"Ir1": {"isomer_shift_mm_per_s": 0.78, "quadrupole_splitting_mm_per_s": 1.25, "Vzz_1e21_V_per_m2": 8.03, "asymmetry": 0.23, "Vzz_axis": "along c", "contact_hyperfine_field_T": null}, "Ir2": {"isomer_shift_mm_per_s": 0.99, "quadrupole_splitting_mm_per_s": 0.56, "Vzz_1e21_V_per_m2": 3.31, "asymmetry": 0.81, "Vzz_axis": "at 46° to its shortest bond (to V)", "contact_hyperfine_field_T": null}, "Ir3": {"isomer_shift_mm_per_s": 0.95, "quadrupole_splitting_mm_per_s": 0.64, "Vzz_1e21_V_per_m2": 4.14, "asymmetry": 0.24, "Vzz_axis": "along a", "contact_hyperfine_field_T": null}}, "mean_isomer_shift_mm_per_s": 0.93}, "ground_state": {"method": "r²SCAN", "program": "dft", "energy_above_hull_meV_per_atom": 43, "magnetic_order": "antiferromagnetic", "kind_of_order_is_decided_in_this_method": false}, "notes_on_the_results": {"notes": ["The parameters are for atoms at rest. Velocities are for the γ ray of 73 keV. The splitting has the sign of eQVzz, for the ground level's tabulated quadrupole moment Q of +751 mb (Stone, IAEA, INDC(NDS)-0833, 2021). A site's number counts its element's sites in the structure's order.", "At Ir1 the calculation gives a contact hyperfine field of size 9.3 T.", "At Ir2, a coarser mesh of k-points changes the quadrupole splitting by 0.03 mm/s.", "At Ir2 the calculation gives a contact hyperfine field of zero.", "At Ir3 the calculation gives a contact hyperfine field of size 12.9 T.", "By Löwdin's projections in the DFT code, Ir1's d orbitals hold 7.89 electrons, and dxy + dx²−y² − (dxz + dyz)/2 − dz² is −0.01, with z along the axis of Vzz; Ir2's d orbitals hold 7.92 electrons, and dxy + dx²−y² − (dxz + dyz)/2 − dz² is −0.05, with z along the axis of Vzz; Ir3's d orbitals hold 7.92 electrons, and dxy + dx²−y² − (dxz + dyz)/2 − dz² is −0.03, with z along the axis of Vzz. These counts move charge from anions to cations, so they compare only between sites with like neighbours, and to about 0.03 electron. A positive imbalance makes Vzz more positive, but uneven p orbitals, which aren't counted, often outweigh it.", "The isomer shift is against Ir metal, from the density at the nucleus by a straight line that is fitted to the measured shifts of 7 sites. So few sites make the known error itself unsure, and five of them are complex ions, which we calculated in salts of our own choice.", "The remaining notes are on the crystal's structure and ground state.", "Another structure of this formula, one built by analogy with a form of V₃Rh₅, in space group Amm2, lies 16 meV per atom below the crystal.", "The magnetic order is undecided, since the lowest states are too close to rank with confidence."]}, "run_times": {"this_property": ["r²SCAN single point with electric field gradients (16 atoms, 882 k-points, spin-polarised): 1.8 min on 16 vCPUs (Intel Xeon).", "r²SCAN single point with electric field gradients on a coarser k-mesh as a check (16 atoms, 400 k-points, spin-polarised): 61 s on 16 vCPUs (Intel Xeon).", "r²SCAN single point (16 atoms, 400 k-points, spin-polarised): 30 s on 16 vCPUs (AMD EPYC).", "Together these used 54 vCPU-minutes."]}}